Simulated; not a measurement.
{"material": "amorphous SiO₂/largely crystalline HfO₂ with an oxide layer of Pm", "family": "dipole layers between amorphous silica and largely crystalline hafnia", "design": {"dopant": "Pm", "codopant": null, "share": 50}, "added_cations_1e14_per_cm2": {"Pm": 7.26}, "method": "Learned potentials made this structure. NEP89 quenched the two films, and PET-MAD relaxed them, and then, with every mass set to 25 u, melted the middle of the stack at 5000 K, held it at 3200 K for 4.5 ps, cooled it to 1400 K in 9 ps and then to 100 K, and relaxed it. r²SCAN in our DFT code at 500 eV (PAW, Γ point, dipole correction) then relaxed it for up to 12 steps, towards 0.12 eV/Å. Atoms tagged 0 stayed where the potentials put them, and those tagged 2 moved as one body. The undoped stacks' and crystalline oxides' values were calculated beforehand in our DFT code, with the same PAW files. A threshold shift is the vacuum step of a blank, which is the same stack with a layer of HfO₂, less this stack's. The learned potential is poor for open 4f shells, so it melted La in place of Pm, and only the DFT relaxation tells the two apart. There Pm is trivalent, with its 4f electrons held in the core, so their levels are left out of the gap.", "check_against_measurements": "This method missed its check: for six elements, differences between mean shifts were 0.32 V off, where 0.25 was allowed and predicting no change gives 0.44. That supports a large change's direction, and not its size. The other quantities are unchecked. No measured shift was compared for Pm.", "limits": "There is no silicon channel, gate metal or fixed charge, and the layer was put at the interface by hand. The potentials have no explicit long-range electrostatics. PET-MAD's energies favour large dipoles more than r²SCAN's do, so it probably exaggerates differences between layers. The slab's free faces can set its gap. The melt's height is fixed by an assumed volume for each oxide, which the added thickness mostly repeats.", "note": "This is one small glass. Its step scatters from glass to glass by 0.6 to 1.2 V, depending on the layer, so only the mean of many is a prediction. A state's shares are as our DFT code divides it among the atoms, and another division would give other shares.", "caution": "Some of these results are doubtful; see the notes after them.", "zero_of_the_shifts": "The blank only adds HfO₂ to HfO₂, which should shift nothing, yet its vacuum step lies 0.26 ± 0.05 V from that of the stack with no layer, for an unknown cause. So the zero of these shifts is unsure by about that much, and those from the blank were mostly more negative than the measured ones.", "threshold_shift_of_all_cells_V": {"mean": -0.532, "standard_error": 0.08, "cells": 127, "mean_from_the_stack_with_no_layer": -0.267}, "r2SCAN": {"vacuum_step_hafnia_less_silica_eV": -0.802, "slab_gap_eV": 4.255, "highest_filled_state_shares": {"Si": 0.02, "O": 0.95, "Hf": 0.0, "Pm": 0.02}, "lowest_empty_state_shares": {"Si": 0.01, "O": 0.51, "Hf": 0.22, "Pm": 0.26}, "threshold_shift_V": -0.814, "largest_force_left_eV_per_angstrom": 0.371, "dopants": {"Pm": {"effective_coordination_number": 5.37, "oxygen_bond_angstrom": 2.359, "share_of_its_oxygens_on_Si": 0.31, "share_of_its_oxygens_on_Hf": 0.69}}, "Si_O_Si_bridges": 44, "oxygens_on_one_Si": 9, "O_O_bonds": 0}, "structure_from_the_learned_potentials": {"cell_angstrom": [10.5, 10.5, 29.0], "elements": "Si O Si O O O O O O Si O O O O Si Si O Si O Si O O O O Si O Si Si O O Si O O Si Si Si O O O Si O Si O O O Si Si Si Si O O O O O O O O O O O Si Si O O Si O O Si O O O O Hf O O O O O O O O O O O Hf Hf Hf O Hf O O O O O Hf Hf O O Hf O Hf O O O Hf O O O O Hf Hf O O Hf O O O O Hf Hf O O Hf Hf O O Hf O O Hf O O O Hf Hf O O O Hf O Hf O Hf O Pm O Pm O O O O Pm Pm Pm O O Pm O Pm O Pm O O O", "tags": "11101010110010101110000110000110000010011010110111100110111000100001110011112122211211121222111221212222121122212221211121121112211112211221222211111111111111111111", "positions_angstrom": [[5.358, 9.734, 11.009], [10.324, 0.683, 10.127], [2.569, 9.024, 12.287], [9.895, 1.526, 6.101], [6.986, 3.04, 11.036], [2.95, 8.216, 5.379], [4.027, 9.653, 11.919], [3.954, 6.67, 8.804], [10.474, 1.781, 12.833], [0.548, 0.92, 11.601], [7.539, 0.433, 5.332], [5.524, 9.154, 5.304], [2.224, 7.929, 11.124], [8.316, 4.594, 7.745], [8.088, 9.309, 11.473], [4.426, 3.384, 8.627], [8.536, 4.72, 16.011], [6.954, 5.315, 8.434], [1.539, 2.101, 10.707], [0.412, 2.685, 6.644], [1.203, 8.597, 7.29], [1.874, 0.763, 8.268], [1.94, 2.366, 6.228], [6.353, 6.805, 7.964], [9.086, 6.596, 12.463], [10.326, 4.081, 6.079], [7.068, 9.426, 5.774], [8.041, 10.284, 8.374], [0.317, 2.795, 8.273], [5.42, 8.576, 9.88], [10.121, 4.566, 15.467], [9.375, 7.399, 7.324], [2.1, 6.208, 6.873], [9.219, 7.242, 5.707], [4.06, 9.236, 6.034], [2.875, 1.327, 7.078], [2.588, 8.394, 13.738], [3.12, 4.274, 8.298], [8.546, 5.795, 5.382], [7.092, 4.661, 11.38], [6.572, 9.531, 12.103], [1.636, 7.568, 6.1], [8.406, 7.727, 11.479], [5.764, 4.244, 8.274], [7.252, 5.482, 9.989], [5.563, 2.2, 11.15], [8.265, 1.59, 6.21], [5.098, 7.768, 8.509], [0.972, 7.131, 10.518], [5.844, 5.066, 12.275], [7.887, 9.89, 9.939], [0.289, 7.352, 5.174], [3.415, 0.221, 6.035], [0.14, 6.465, 11.758], [1.49, 10.236, 12.127], [9.588, 9.929, 8.038], [10.359, 4.85, 13.932], [5.545, 0.731, 10.409], [9.134, 10.108, 12.411], [7.849, 1.303, 7.788], [10.303, 8.498, 8.088], [2.657, 5.803, 8.348], [1.546, 5.923, 9.567], [7.112, 9.356, 7.406], [8.732, 4.411, 6.201], [4.313, 8.902, 7.585], [8.168, 8.371, 5.173], [0.879, 1.606, 9.249], [5.204, 2.022, 12.709], [0.03, 8.074, 9.624], [4.19, 2.051, 7.724], [7.878, 3.098, 5.708], [4.368, 10.005, 18.205], [6.099, 0.808, 18.126], [0.793, 8.545, 19.713], [9.194, 8.795, 17.867], [0.819, 4.354, 23.826], [6.445, 6.144, 18.044], [4.321, 4.354, 23.826], [0.82, 9.603, 23.827], [9.572, 1.945, 21.817], [2.301, 3.46, 17.794], [2.469, 3.545, 13.84], [7.821, 9.602, 23.826], [7.701, 10.017, 18.584], [9.323, 0.314, 14.349], [6.039, 7.41, 19.683], [4.322, 9.603, 23.826], [2.606, 7.463, 19.653], [6.071, 9.92, 22.007], [6.069, 1.947, 21.817], [9.572, 9.92, 22.006], [7.806, 8.611, 20.042], [4.345, 8.622, 19.764], [0.866, 4.886, 18.414], [2.57, 8.452, 23.397], [4.317, 7.163, 23.764], [8.026, 9.556, 15.182], [9.572, 3.203, 23.399], [0.421, 0.149, 15.496], [4.321, 5.788, 22.296], [7.823, 4.354, 23.827], [7.823, 7.161, 23.767], [4.322, 1.913, 23.774], [9.572, 7.535, 19.744], [2.57, 4.672, 22.008], [2.51, 6.157, 18.116], [9.477, 6.197, 18.245], [9.572, 4.667, 22.004], [6.071, 3.203, 23.4], [9.572, 8.452, 23.398], [7.842, 0.795, 20.183], [0.821, 7.161, 23.771], [4.322, 0.541, 22.301], [2.565, 7.198, 21.813], [4.388, 6.113, 20.076], [0.822, 1.912, 23.772], [4.501, 2.297, 15.493], [7.928, 4.874, 18.659], [8.416, 2.645, 16.636], [2.573, 1.95, 21.819], [4.33, 0.791, 20.108], [9.629, 2.242, 19.768], [2.571, 3.205, 23.401], [0.734, 0.862, 19.994], [0.658, 5.399, 16.37], [2.618, 2.186, 19.579], [6.072, 4.67, 22.009], [6.072, 7.196, 21.815], [6.087, 2.148, 19.685], [7.794, 6.091, 20.244], [0.818, 6.057, 20.139], [4.412, 3.25, 19.543], [7.822, 0.538, 22.299], [0.82, 5.79, 22.297], [2.679, 8.728, 17.902], [4.358, 5.837, 15.657], [7.821, 1.911, 23.769], [0.822, 0.54, 22.3], [2.772, 0.908, 17.973], [7.823, 5.787, 22.297], [9.574, 7.196, 21.815], [6.071, 8.453, 23.397], [2.572, 9.924, 22.01], [8.18, 7.428, 16.08], [6.197, 8.762, 18.02], [2.15, 2.116, 15.715], [10.304, 2.93, 15.742], [7.902, 1.663, 14.981], [4.396, 9.707, 16.111], [6.789, 3.368, 17.697], [4.441, 4.77, 17.759], [3.009, 7.612, 15.815], [0.96, 4.001, 12.293], [9.059, 1.14, 17.938], [0.893, 3.364, 19.898], [4.693, 4.126, 13.984], [8.92, 7.089, 13.976], [5.67, 0.49, 14.701], [9.574, 3.64, 18.209], [0.718, 10.081, 17.926], [4.479, 3.038, 10.218], [8.489, 5.101, 12.121], [7.79, 3.352, 20.049]]}, "structure_after_r2SCAN": {"cell_angstrom": [10.5, 10.5, 29.0], "elements": "Si O Si O O O O O O Si O O O O Si Si O Si O Si O O O O Si O Si Si O O Si O O Si Si Si O O O Si O Si O O O Si Si Si Si O O O O O O O O O O O Si Si O O Si O O Si O O O O Hf O O O O O O O O O O O Hf Hf Hf O Hf O O O O O Hf Hf O O Hf O Hf O O O Hf O O O O Hf Hf O O Hf O O O O Hf Hf O O Hf Hf O O Hf O O Hf O O O Hf Hf O O O Hf O Hf O Hf O Pm O Pm O O O O Pm Pm Pm O O Pm O Pm O Pm O O O", "tags": "11101010110010101110000110000110000010011010110111100110111000100001110011112122211211121222111221212222121122212221211121121112211112211221222211111111111111111111", "positions_angstrom": [[5.414, 9.737, 11.052], [10.298, 0.673, 10.045], [2.542, 9.116, 12.163], [9.895, 1.526, 6.101], [7.001, 3.118, 11.05], [2.95, 8.216, 5.379], [4.042, 9.681, 11.906], [3.954, 6.67, 8.804], [10.316, 1.892, 12.69], [0.426, 0.931, 11.54], [7.539, 0.433, 5.332], [5.524, 9.154, 5.304], [2.247, 8.052, 10.963], [8.316, 4.594, 7.745], [8.145, 9.237, 11.442], [4.426, 3.384, 8.627], [8.609, 5.198, 15.732], [6.954, 5.325, 8.418], [1.429, 2.192, 10.682], [0.412, 2.685, 6.644], [1.203, 8.597, 7.29], [1.874, 0.763, 8.268], [1.94, 2.366, 6.228], [6.336, 6.81, 7.954], [9.24, 6.588, 12.578], [10.326, 4.081, 6.079], [7.068, 9.426, 5.774], [8.041, 10.284, 8.374], [0.317, 2.795, 8.273], [5.415, 8.61, 9.878], [10.177, 5.143, 15.163], [9.375, 7.399, 7.324], [2.1, 6.208, 6.873], [9.219, 7.242, 5.707], [4.06, 9.236, 6.034], [2.875, 1.327, 7.078], [2.376, 8.424, 13.572], [3.12, 4.274, 8.298], [8.546, 5.795, 5.382], [7.121, 4.752, 11.349], [6.642, 9.452, 12.099], [1.636, 7.568, 6.1], [8.535, 7.686, 11.467], [5.764, 4.244, 8.274], [7.345, 5.513, 9.942], [5.594, 2.266, 11.172], [8.265, 1.59, 6.21], [5.093, 7.778, 8.525], [1.008, 7.177, 10.446], [5.834, 5.259, 12.121], [7.888, 9.855, 9.923], [0.289, 7.352, 5.174], [3.415, 0.221, 6.035], [0.197, 6.452, 11.617], [1.505, 10.369, 12.048], [9.588, 9.929, 8.038], [10.296, 5.516, 13.629], [5.628, 0.764, 10.523], [9.222, 10.153, 12.289], [7.849, 1.303, 7.788], [10.303, 8.498, 8.088], [2.657, 5.803, 8.348], [1.541, 5.934, 9.527], [7.112, 9.356, 7.406], [8.732, 4.411, 6.201], [4.313, 8.902, 7.585], [8.168, 8.371, 5.173], [0.874, 1.614, 9.233], [5.191, 2.214, 12.739], [0.022, 8.114, 9.611], [4.19, 2.051, 7.724], [7.878, 3.098, 5.708], [4.419, 10.378, 17.769], [6.151, 1.186, 17.468], [0.908, 8.929, 19.285], [9.373, 9.186, 17.443], [0.93, 4.745, 23.301], [6.52, 6.488, 17.513], [4.432, 4.745, 23.302], [0.931, 9.994, 23.302], [9.683, 2.336, 21.292], [2.378, 3.856, 17.321], [2.271, 3.792, 13.454], [7.932, 9.993, 23.301], [7.8, 10.4, 17.961], [9.314, 0.52, 14.185], [6.122, 7.773, 19.177], [4.433, 9.993, 23.302], [2.717, 7.831, 19.168], [6.182, 10.311, 21.482], [6.18, 2.338, 21.292], [9.683, 10.31, 21.481], [7.875, 9.014, 19.479], [4.442, 8.997, 19.301], [1.014, 5.301, 17.958], [2.681, 8.843, 22.872], [4.428, 7.553, 23.239], [7.96, 10.045, 15.294], [9.683, 3.594, 22.874], [0.448, 0.621, 15.271], [4.432, 6.178, 21.772], [7.934, 4.744, 23.302], [7.934, 7.552, 23.242], [4.433, 2.304, 23.249], [9.658, 7.97, 19.245], [2.681, 5.063, 21.483], [2.718, 6.522, 17.618], [9.54, 6.621, 17.772], [9.683, 5.058, 21.479], [6.182, 3.593, 22.875], [9.683, 8.843, 22.873], [7.891, 1.156, 19.606], [0.932, 7.552, 23.246], [4.433, 0.931, 21.776], [2.676, 7.589, 21.288], [4.51, 6.472, 19.57], [0.933, 2.303, 23.248], [4.444, 2.982, 15.374], [8.034, 5.254, 18.17], [8.595, 3.067, 16.189], [2.684, 2.341, 21.294], [4.463, 1.158, 19.564], [9.76, 2.644, 19.273], [2.682, 3.595, 22.876], [0.842, 1.252, 19.499], [0.8, 5.91, 15.982], [2.73, 2.591, 19.088], [6.183, 5.061, 21.484], [6.183, 7.586, 21.29], [6.221, 2.522, 19.127], [7.879, 6.487, 19.728], [0.955, 6.455, 19.629], [4.533, 3.609, 19.007], [7.933, 0.928, 21.774], [0.931, 6.18, 21.772], [2.733, 9.118, 17.468], [4.427, 6.112, 15.184], [7.932, 2.302, 23.244], [0.933, 0.931, 21.775], [2.812, 1.294, 17.485], [7.934, 6.178, 21.772], [9.685, 7.586, 21.29], [6.182, 8.844, 22.872], [2.683, 10.315, 21.485], [8.03, 7.795, 15.915], [6.262, 9.1, 17.513], [2.11, 2.529, 15.413], [10.418, 3.503, 15.257], [8.022, 2.045, 14.605], [4.42, 10.09, 15.679], [6.912, 3.702, 17.229], [4.55, 5.049, 17.212], [3.228, 7.961, 15.51], [0.616, 4.021, 12.084], [9.215, 1.563, 17.458], [1.026, 3.76, 19.446], [4.429, 4.455, 13.606], [8.829, 7.445, 13.918], [5.741, 1.167, 14.805], [9.735, 4.066, 17.762], [0.842, 10.449, 17.581], [4.491, 3.037, 10.214], [8.515, 5.114, 12.128], [7.912, 3.733, 19.553]]}, "notes_on_the_results": {"known_limit": "Where our DFT code holds a lanthanide's 4f shell in the core, it uses pslibrary's PAW files with an added f projector. That projector was set by agreement with VASP, so a repeat in VASP isn't wholly independent. "}, "run_times": ["melt and quench of 2 cells with the learned potential PET-MAD, 64 runs (164 atoms): 2,072 to 5,028 s each on 4 vCPUs (AMD EPYC, Intel Xeon).", "r²SCAN relaxation in our DFT code, 128 runs (164 atoms): 156 to 1,005 s each on 16 vCPUs (AMD EPYC, Intel Xeon).", "HSE06 single point in our DFT code, 4 runs (164 atoms): 430 to 716 s each on 16 vCPUs (AMD EPYC, Intel Xeon)."]}